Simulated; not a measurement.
{"material": "amorphous SiO₂/largely crystalline HfO₂ with an oxide layer of 50% Ce and 50% W", "family": "dipole layers between amorphous silica and largely crystalline hafnia", "design": {"dopant": "Ce", "codopant": "W", "share": 50}, "added_cations_1e14_per_cm2": {"Ce": 3.63, "W": 3.63}, "method": "Learned potentials made this structure. NEP89 quenched the two films, and PET-MAD relaxed them, and then, with every mass set to 25 u, melted the middle of the stack at 5000 K, held it at 3200 K for 4.5 ps, cooled it to 1400 K in 9 ps and then to 100 K, and relaxed it. r²SCAN at 500 eV (PAW, Γ point, dipole correction) then relaxed it for up to 12 steps, towards 0.12 eV/Å. Atoms tagged 0 stayed where the potentials put them, and those tagged 2 moved as one body. The undoped stacks' and crystalline oxides' values were calculated beforehand in the DFT code, with the same PAW files. A threshold shift is the vacuum step of a blank, which is the same stack with a layer of HfO₂, less this stack's.", "check_against_measurements": "This method missed its check: for six elements, differences between mean shifts were 0.32 V off, where 0.25 was allowed and predicting no change gives 0.44. That supports a large change's direction, and not its size. The other quantities are unchecked. No measured shift was compared for Ce. No measured shift was compared for W.", "limits": "There is no silicon channel, gate metal or fixed charge, and the layer was put at the interface by hand. The potentials have no explicit long-range electrostatics. PET-MAD's energies favour large dipoles more than r²SCAN's do, so it probably exaggerates differences between layers. The slab's free faces can set its gap. The melt's height is fixed by an assumed volume for each oxide, which the added thickness mostly repeats.", "note": "This is one small glass. Its step scatters from glass to glass by 0.6 to 1.2 V, depending on the layer, so only the mean of many is a prediction. A state's shares are as the DFT code divides it among the atoms, and another division would give other shares.", "zero_of_the_shifts": "The blank only adds HfO₂ to HfO₂, which should shift nothing, yet its vacuum step lies 0.26 ± 0.05 V from that of the stack with no layer, for an unknown cause. So the zero of these shifts is unsure by about that much, and those from the blank were mostly more negative than the measured ones.", "threshold_shift_of_all_cells_V": {"mean": -0.465, "standard_error": 0.059, "cells": 124, "mean_from_the_stack_with_no_layer": -0.196}, "r2SCAN": {"vacuum_step_hafnia_less_silica_eV": -2.743, "slab_gap_eV": 0.565, "highest_filled_state_shares": {"Si": 0.04, "O": 0.95, "Hf": 0.0, "Ce": 0.0, "W": 0.0}, "lowest_empty_state_shares": {"Si": 0.0, "O": 0.04, "Hf": 0.0, "Ce": 0.96, "W": 0.0}, "threshold_shift_V": 0.341, "largest_force_left_eV_per_angstrom": 0.139, "dopants": {"Ce": {"effective_coordination_number": 4.53, "oxygen_bond_angstrom": 2.203, "share_of_its_oxygens_on_Si": 0.28, "share_of_its_oxygens_on_Hf": 0.33}, "W": {"effective_coordination_number": 4.63, "oxygen_bond_angstrom": 1.84, "share_of_its_oxygens_on_Si": 0.29, "share_of_its_oxygens_on_Hf": 0.48}}, "Si_O_Si_bridges": 42, "oxygens_on_one_Si": 13, "O_O_bonds": 0}, "structure_from_the_learned_potentials": {"cell_angstrom": [10.5, 10.5, 30.0], "elements": "Si O O O O O Si Si Si O O Si O O O O Si O Si O O Si Si O O O Si O O Si O O Si Si O Si O Si O O Si Si Si O O O O O Si O O O O O O O O O Si O O O Si O Si O Si O O O Si O Hf Hf Hf O O O O O O O O O O O O Hf Hf Hf O O Hf Hf Hf O Hf Hf O Hf Hf O O O O O Hf O O O Hf Hf O Hf O O O Hf O Hf O O O O O O O O Hf O O O O O O Hf Hf Hf O Hf O O O O O O O Ce O O O O O O W Ce O W O O O Ce W W O O O Ce O O O O", "tags": "1110001011101001010110000001010001111000110010010101001010110110100101012222112221122111111211222121212111221111211122122111122222122121222111221111111111111111111111111111", "positions_angstrom": [[8.478, 5.809, 11.138], [8.968, 5.109, 9.758], [4.909, 9.592, 9.843], [1.648, 9.165, 5.532], [3.771, 7.743, 5.154], [7.476, 1.032, 5.795], [3.501, 0.522, 12.383], [8.667, 5.42, 8.209], [5.819, 4.393, 12.217], [3.589, 9.3, 12.079], [5.082, 3.661, 10.92], [5.131, 8.196, 5.942], [1.708, 0.365, 12.208], [7.151, 5.95, 8.089], [3.136, 3.356, 7.098], [8.329, 7.363, 10.78], [9.757, 3.975, 6.186], [7.052, 5.245, 11.635], [4.71, 3.02, 7.07], [3.791, 1.436, 10.952], [2.097, 4.326, 9.267], [0.182, 9.459, 6.148], [2.316, 7.725, 5.851], [6.136, 0.165, 7.818], [9.752, 8.157, 5.811], [8.655, 4.036, 7.375], [6.038, 0.501, 6.258], [1.986, 9.425, 10.095], [9.465, 2.635, 5.381], [9.469, 6.772, 16.22], [4.958, 1.707, 6.132], [1.26, 6.576, 5.432], [10.224, 6.617, 5.996], [3.528, 9.014, 10.507], [5.18, 0.367, 12.879], [5.017, 2.217, 10.17], [4.626, 4.885, 19.032], [5.891, 5.716, 7.1], [1.317, 1.88, 8.399], [0.708, 3.971, 6.903], [6.3, 10.348, 9.397], [6.608, 10.289, 13.25], [0.189, 0.71, 8.558], [9.818, 6.382, 7.568], [7.444, 4.429, 15.053], [0.458, 9.828, 7.724], [9.933, 0.17, 5.433], [6.314, 1.248, 10.233], [9.016, 1.282, 6.149], [3.224, 1.497, 13.707], [6.062, 6.858, 5.926], [10.48, 0.627, 10.12], [9.345, 1.273, 7.77], [4.539, 5.926, 7.991], [3.576, 7.449, 9.891], [2.402, 7.455, 7.461], [10.003, 9.204, 11.488], [9.585, 5.311, 5.258], [0.832, 10.132, 11.085], [1.575, 3.905, 12.006], [4.741, 8.423, 7.512], [2.079, 6.227, 13.308], [2.476, 2.127, 14.951], [5.104, 2.772, 8.614], [8.422, 8.933, 11.074], [5.697, 9.625, 5.435], [1.774, 3.389, 7.968], [9.572, 5.543, 12.277], [5.662, 4.224, 6.5], [7.372, 9.273, 12.253], [3.788, 7.325, 8.268], [7.721, 9.624, 9.742], [4.422, 4.542, 24.406], [7.922, 9.795, 24.424], [6.172, 1.878, 23.309], [7.922, 0.763, 23.031], [2.698, 7.333, 21.156], [0.923, 6.799, 19.414], [6.174, 8.5, 24.793], [4.423, 3.289, 22.821], [7.926, 8.544, 22.838], [7.613, 4.875, 19.026], [2.55, 9.841, 21.051], [6.17, 5.69, 24.838], [6.169, 0.444, 24.845], [9.025, 5.375, 17.05], [6.176, 2.248, 20.951], [2.79, 6.094, 19.08], [4.258, 8.701, 20.79], [6.138, 6.303, 19.556], [2.639, 6.728, 17.155], [4.422, 0.762, 23.024], [9.473, 6.206, 18.976], [0.939, 3.373, 20.738], [4.421, 9.796, 24.421], [0.922, 0.763, 23.024], [0.922, 4.544, 24.411], [7.894, 3.501, 20.598], [4.424, 8.542, 22.837], [2.719, 0.73, 19.596], [7.92, 4.542, 24.409], [0.153, 6.383, 15.2], [2.672, 0.446, 24.842], [4.387, 7.414, 19.253], [7.412, 1.902, 15.959], [2.561, 4.589, 20.576], [2.674, 7.132, 23.318], [9.668, 3.25, 24.784], [9.607, 2.152, 21.184], [4.086, 2.318, 19.015], [4.468, 3.552, 20.702], [0.95, 8.496, 20.652], [9.675, 8.503, 24.794], [8.133, 8.73, 20.8], [0.958, 1.915, 19.329], [3.615, 2.304, 16.164], [7.922, 6.018, 23.026], [9.671, 1.881, 23.313], [6.163, 7.763, 21.152], [9.673, 7.133, 23.319], [2.674, 5.691, 24.839], [9.877, 4.548, 20.225], [9.861, 9.871, 20.834], [9.668, 7.366, 21.17], [2.765, 2.114, 21.214], [2.673, 3.251, 24.776], [0.917, 3.29, 22.827], [9.673, 0.446, 24.846], [2.672, 1.879, 23.307], [7.921, 3.29, 22.824], [5.961, 3.114, 17.672], [9.672, 5.691, 24.839], [0.924, 6.015, 23.025], [4.685, 10.35, 19.724], [0.922, 8.541, 22.837], [9.645, 0.827, 19.414], [0.922, 9.797, 24.42], [6.173, 7.133, 23.317], [6.171, 3.248, 24.778], [6.984, 4.733, 16.906], [6.139, 4.843, 21.043], [6.253, 9.387, 17.329], [4.423, 6.015, 23.02], [2.672, 8.503, 24.791], [1.382, 8.906, 15.922], [1.365, 1.112, 15.622], [8.099, 7.403, 15.548], [6.246, 1.02, 18.6], [2.479, 4.28, 17.892], [4.843, 7.672, 15.432], [7.895, 7.401, 19.349], [7.643, 1.023, 13.444], [10.003, 0.314, 17.433], [2.862, 0.274, 17.568], [7.724, 2.638, 14.403], [2.585, 6.909, 15.182], [6.612, 9.45, 14.684], [6.413, 8.202, 16.039], [1.17, 9.733, 18.955], [8.175, 2.214, 19.036], [9.463, 2.894, 14.146], [2.908, 5.054, 11.178], [1.21, 10.309, 16.942], [4.061, 3.593, 17.371], [4.763, 4.812, 16.283], [9.892, 7.61, 17.519], [7.73, 10.272, 19.574], [0.366, 4.654, 13.643], [6.384, 6.599, 17.36], [1.859, 3.596, 14.808], [4.572, 5.299, 12.664], [6.334, 3.208, 13.179]]}, "structure_after_r2SCAN": {"cell_angstrom": [10.5, 10.5, 30.0], "elements": "Si O O O O O Si Si Si O O Si O O O O Si O Si O O Si Si O O O Si O O Si O O Si Si O Si O Si O O Si Si Si O O O O O Si O O O O O O O O O Si O O O Si O Si O Si O O O Si O Hf Hf Hf O O O O O O O O O O O O Hf Hf Hf O O Hf Hf Hf O Hf Hf O Hf Hf O O O O O Hf O O O Hf Hf O Hf O O O Hf O Hf O O O O O O O O Hf O O O O O O Hf Hf Hf O Hf O O O O O O O Ce O O O O O O W Ce O W O O O Ce W W O O O Ce O O O O", "tags": "1110001011101001010110000001010001111000110010010101001010110110100101012222112221122111111211222121212111221111211122122111122222122121222111221111111111111111111111111111", "positions_angstrom": [[8.35, 5.876, 11.088], [9.002, 5.196, 9.769], [4.974, 9.542, 9.874], [1.648, 9.165, 5.532], [3.771, 7.743, 5.154], [7.476, 1.032, 5.795], [3.47, 0.629, 12.291], [8.667, 5.42, 8.209], [5.725, 4.502, 12.158], [3.626, 9.328, 12.111], [4.962, 3.549, 11.045], [5.131, 8.196, 5.942], [1.712, 0.323, 12.25], [7.151, 5.95, 8.089], [3.136, 3.356, 7.098], [8.194, 7.44, 10.789], [9.757, 3.975, 6.186], [6.896, 5.247, 11.358], [4.71, 3.02, 7.07], [3.706, 1.354, 10.775], [2.102, 4.337, 9.25], [0.182, 9.459, 6.148], [2.316, 7.725, 5.851], [6.136, 0.165, 7.818], [9.752, 8.157, 5.811], [8.655, 4.036, 7.375], [6.038, 0.501, 6.258], [2.025, 9.424, 10.124], [9.465, 2.635, 5.381], [9.638, 7.428, 15.939], [4.958, 1.707, 6.132], [1.26, 6.576, 5.432], [10.224, 6.617, 5.996], [3.572, 9.014, 10.527], [5.128, 0.539, 12.811], [4.976, 2.199, 10.142], [4.877, 5.464, 18.621], [5.891, 5.716, 7.1], [1.317, 1.88, 8.399], [0.708, 3.971, 6.903], [6.321, 10.353, 9.384], [6.644, 10.625, 13.041], [0.189, 0.71, 8.558], [9.818, 6.382, 7.568], [7.972, 4.62, 14.982], [0.458, 9.828, 7.724], [9.933, 0.17, 5.433], [6.285, 1.244, 10.243], [9.016, 1.282, 6.149], [3.209, 1.871, 13.399], [6.062, 6.858, 5.926], [10.513, 0.627, 10.129], [9.345, 1.273, 7.77], [4.539, 5.926, 7.991], [3.579, 7.453, 9.896], [2.402, 7.455, 7.461], [10.017, 9.181, 11.461], [9.585, 5.311, 5.258], [0.848, 10.116, 11.084], [1.218, 4.226, 11.916], [4.741, 8.423, 7.512], [2.0, 6.597, 12.928], [2.683, 2.668, 14.657], [5.104, 2.772, 8.614], [8.424, 9.003, 11.028], [5.697, 9.625, 5.435], [1.774, 3.389, 7.968], [9.265, 5.65, 12.383], [5.662, 4.224, 6.5], [7.381, 9.494, 12.165], [3.788, 7.325, 8.268], [7.781, 9.683, 9.67], [4.651, 5.226, 24.084], [8.152, 10.478, 24.102], [6.401, 2.562, 22.988], [8.151, 1.446, 22.71], [2.904, 8.026, 20.91], [1.221, 7.466, 19.027], [6.403, 9.184, 24.472], [4.652, 3.973, 22.5], [8.155, 9.228, 22.517], [7.837, 5.461, 18.727], [2.778, 10.498, 20.69], [6.399, 6.373, 24.517], [6.398, 1.127, 24.524], [9.316, 6.016, 16.804], [6.398, 2.892, 20.655], [3.013, 6.677, 18.48], [4.473, 9.323, 20.451], [6.333, 6.909, 19.238], [2.79, 7.275, 16.589], [4.651, 1.446, 22.702], [9.738, 6.866, 18.698], [1.183, 4.037, 20.404], [4.651, 10.48, 24.099], [1.151, 1.447, 22.703], [1.151, 5.227, 24.09], [8.111, 4.081, 20.263], [4.654, 9.226, 22.516], [2.959, 1.379, 19.251], [8.15, 5.226, 24.088], [0.284, 7.044, 14.878], [2.901, 1.13, 24.52], [4.545, 7.994, 18.926], [7.484, 1.986, 15.746], [2.776, 5.229, 20.09], [2.903, 7.816, 22.997], [9.898, 3.934, 24.463], [9.837, 2.798, 20.871], [4.329, 2.921, 18.638], [4.687, 4.178, 20.334], [1.195, 9.137, 20.337], [9.904, 9.186, 24.473], [8.346, 9.344, 20.474], [1.196, 2.574, 19.015], [3.928, 2.812, 15.778], [8.152, 6.701, 22.704], [9.9, 2.564, 22.992], [6.369, 8.402, 20.828], [9.903, 7.817, 22.998], [2.903, 6.375, 24.517], [10.122, 5.189, 19.897], [10.064, 10.492, 20.595], [9.917, 7.993, 20.823], [3.016, 2.784, 20.884], [2.902, 3.934, 24.455], [1.147, 3.974, 22.506], [9.902, 1.129, 24.524], [2.901, 2.563, 22.986], [8.151, 3.974, 22.502], [6.279, 3.642, 17.362], [9.901, 6.374, 24.518], [1.153, 6.699, 22.704], [4.928, 10.979, 19.4], [1.152, 9.225, 22.516], [9.918, 1.421, 19.154], [1.151, 10.481, 24.098], [6.402, 7.817, 22.996], [6.4, 3.932, 24.457], [7.292, 5.298, 16.662], [6.318, 5.479, 20.717], [6.314, 9.883, 17.13], [4.653, 6.699, 22.699], [2.901, 9.187, 24.47], [1.473, 9.576, 15.564], [1.51, 1.813, 15.433], [8.199, 7.872, 15.267], [6.537, 1.52, 18.14], [2.784, 4.84, 17.381], [5.004, 8.172, 15.124], [8.108, 7.98, 19.066], [7.62, 1.421, 13.039], [10.126, 0.954, 17.134], [3.016, 0.79, 17.271], [7.853, 2.839, 14.252], [2.59, 7.632, 14.576], [6.807, 10.011, 14.561], [6.523, 8.701, 15.814], [1.252, 10.451, 18.692], [8.408, 2.787, 18.728], [9.603, 2.936, 13.946], [2.784, 5.161, 11.143], [1.323, 10.94, 16.644], [4.38, 4.128, 16.968], [5.188, 5.3, 15.907], [10.038, 8.312, 17.216], [7.981, 10.857, 19.234], [0.25, 4.955, 13.653], [6.572, 7.154, 17.112], [2.136, 4.156, 14.493], [4.505, 5.473, 12.53], [6.32, 3.606, 13.363]]}, "run_times": ["melt and quench of 2 cells with the learned potential PET-MAD, 64 runs (172 atoms): 3,196 to 5,453 s each on 4 vCPUs (AMD EPYC).", "r²SCAN relaxation, 128 runs (172 atoms): 432 to 8,788 s each on 16 vCPUs (AMD EPYC, Intel Xeon).", "HSE06 single point, 4 runs (172 atoms): 599 to 1,943 s each on 16 vCPUs (AMD EPYC, Intel Xeon)."]}